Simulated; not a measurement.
{"formula": "K4La3ScS8", "space_group": "R-3m", "property": "band gap", "method": {"name": "HSE06, without phonons or spin–orbit coupling, but for the values that name the coupling", "program": "dft", "known_error": "In our tests on 150 semiconductors to which it gave 1 to 4 eV, HSE06 missed the measured gap by 0.3 eV on average, and was up to about 1 eV too narrow in ionic ones."}, "notes": ["Whether the gap is direct is left open, since the calculated cell is nearly 4 copies of a smaller one, whose bands it folds together."], "values": {"band_gap_eV": 3.12, "gap_type": null, "least_direct_gap_eV": null, "band_gap_with_spin_orbit_eV": 3.08}, "structure": {"cell": {"a": 8.326, "c": 21.782}, "sites": [["K", "3a", 0, 0, 0], ["K", "9e", 0.5, 0, 0], ["La", "9d", 0.5, 0, 0.5], ["Sc", "3b", 0, 0, 0.5], ["S", "6c", 0, 0, 0.2386], ["S", "18h", 0.1557, 0.8443, 0.5679]], "relaxed_in": "r²SCAN+rVV10", "starting_structure": "a calculated one from the Alexandria database"}, "ground_state": {"method": "r²SCAN+rVV10", "program": "dft", "energy_above_hull_meV_per_atom": 32, "band_gap_eV": 2.53, "magnetic_order": "none"}, "notes_on_the_results": {"notes": ["The gap with spin–orbit coupling is HSE06's, less the 0.04 eV that the coupling takes from the gap in r²SCAN on this structure."]}, "run_times": {"this_property": ["HSE06 single point with band energies (16 atoms, 3×3×3 k-mesh, bands at 4 k-points): 40 s on 16 vCPUs (Intel Xeon).", "r²SCAN single point, 2 runs (16 atoms): 15 s (3×3×3 k-mesh) and 23 s (108 k-points) on 4 vCPUs (Intel Xeon).", "r²SCAN single point with band energies (16 atoms, 3×3×3 k-mesh, bands at 35 k-points): 16 s on 16 vCPUs (Intel Xeon).", "r²SCAN single point with band energies (16 atoms, 3×3×3 k-mesh, bands at 3 k-points): 10 s on 4 vCPUs (Intel Xeon).", "r²SCAN+SOC single point with band energies (16 atoms, 3×3×3 k-mesh, with a search for the band edges over many further k-points): 19 s on 16 vCPUs (Intel Xeon).", "Together these used 23 vCPU-minutes.", "Of these, the runs added for a study of the band edges with spin–orbit coupling (methods run: r²SCAN, r²SCAN+SOC) used 13 vCPU-minutes.", "A calculation may also rest on runs that weren't added for it."]}}